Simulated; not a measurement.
{"formula": "Zr2TaCu6", "space_group": "P6/mmm", "property": "electric field gradients and quadrupole couplings", "method": {"name": "r²SCAN", "program": "dft", "known_error": "In our tests on 74 crystals, 83 quadrupole couplings of various elements lay typically 10% from the measured ones, and within 25% four times in five, though small ones can be far off."}, "notes": ["The gradients are for atoms at rest. Vzz is the tensor's principal value of largest size. A coupling is the size of eQVzz/h, for the isotope's tabulated quadrupole moment Q (Stone, IAEA, INDC(NDS)-0833, 2021).", "Spin–orbit coupling is left out, which can move the gradients at and beside Ta. In our tests it moved some heavy elements' by next to nothing, and Bi's in Bi₂Se₃ by over half."], "caution": "Some of these results are doubtful; see the notes after them.", "structure": {"cell": {"a": 7.431, "c": 2.708}, "sites": [["Zr", "2c", "1/3", "2/3", 0], ["Ta", "1a", 0, 0, 0], ["Cu", "6k", 0.3292, 0, 0.5]], "relaxed_in": "r²SCAN", "starting_structure": "a calculated one from the Alexandria database"}, "values": {"sites": {"Zr": {"Vzz_1e21_V_per_m2": 12.4, "asymmetry": 0.0, "isotope": "91Zr", "quadrupole_coupling_size_MHz": 52.6, "highest_NQR_line_MHz": 15.8}, "Ta": {"Vzz_1e21_V_per_m2": 3.62, "asymmetry": 0.0, "isotope": "181Ta", "quadrupole_coupling_size_MHz": 277, "highest_NQR_line_MHz": 59.4}, "Cu": {"Vzz_1e21_V_per_m2": 4.82, "asymmetry": 0.16, "Vzz_axis": "along c (towards a neighbouring Cu)", "isotope": "63Cu", "quadrupole_coupling_size_MHz": 25.6, "highest_NQR_line_MHz": 12.9}}}, "ground_state": {"method": "r²SCAN", "program": "dft", "energy_above_hull_meV_per_atom": 74, "magnetic_order": "none"}, "notes_on_the_results": {"notes": ["By Löwdin's projections, Cu's d orbitals hold 9.68 electrons, and dxy + dx²−y² − (dxz + dyz)/2 − dz² is −0.03, with z along the axis of Vzz. These counts move charge from anions to cations, so they compare only between sites with like neighbours, and to about 0.03 electron. A positive imbalance makes Vzz more positive, but uneven p orbitals, which aren't counted, often outweigh it.", "At Zr and Ta, a coarser mesh of k-points may change the gradient by up to a quarter, or by 0.04 × 10²¹ V/m² where it is small."]}, "run_times": {"this_property": ["r²SCAN single point with electric field gradients (9 atoms, 3,630 k-points): 15 s on 16 vCPUs (AMD EPYC).", "r²SCAN single point with electric field gradients (9 atoms, 1,863 k-points): 51 s on 4 vCPUs (Intel Xeon).", "r²SCAN single point (9 atoms, 882 k-points): 38 s on 4 vCPUs (Intel Xeon).", "Together these used 9.9 vCPU-minutes."]}}